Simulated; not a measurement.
{"formula": "Tl2CeU2S6", "space_group": "C2/m", "property": "Bader charges", "method": {"name": "r²SCAN+rVV10, with Bader's analysis of the density", "program": "our DFT code", "known_error": "In our tests on over 100 crystals, our DFT code's and VASP's mean charges of an element differed by 0.01 e in the median, and by about 0.3 e at most, in perchlorates, where our DFT code's match a calculation with all the electrons."}, "notes": ["A Bader charge is not an oxidation state: in a salt it's usually smaller, and in an alloy it also counts how the atoms share the space.", "Our own script averages the atoms' charges, and gives any maximum of the density on a bond between two like atoms of a non-metal or metalloid to those atoms.", "Electrons between the atoms, as in an electride, count as an atom's unless the density has a maximum there.", "The values leave out spin–orbit coupling.", "The remaining notes are on the crystal's structure and ground state.", "r²SCAN leaves the 4f electron of trivalent Ce at the Fermi level, which can make an insulator a metal. A partly filled 4f shell has several states in r²SCAN, and a calculation can end in one that is up to 0.1 eV per atom above the lowest.", "A partly filled 5f shell has several states in r²SCAN, and a calculation can end in one that is up to 0.1 eV per atom above the lowest, with another gap and another ranking of the magnetic orders.", "The ground state's moments on uranium are the spins alone, without the orbital moments that spin–orbit coupling brings. The real moments on uranium, and their order, may be quite different, or they may vanish.", "r²SCAN puts the filled 5f levels of uranium too high and the empty ones too low, which can close a gap, and then makes its magnetic order unreliable.", "r²SCAN+rVV10 can give a metal moments that are too large, or that the real one lacks, and can choose the wrong order."], "caution": "The crystal's structure or ground state is in some doubt; see the notes after the results.", "values": {"mean_charges_e": {"Tl": 0.62, "Ce": 1.87, "U": 2.03, "S": -1.19}, "mean_basin_volumes_Å3": {"Tl": 32.3, "Ce": 20.4, "U": 20.6, "S": 31.4}}, "structure": {"cell": {"a": 7.061, "b": 12.429, "c": 7.724, "beta": 107.51}, "sites": [["Tl", "4g", 0, 0.1652, 0], ["Ce", "2c", 0, 0, 0.5], ["U", "4h", 0, 0.3344, 0.5], ["S", "4i", 0.2764, 0, 0.2996], ["S", "8j", 0.2361, 0.1726, 0.6993]], "relaxed_in": "r²SCAN+rVV10", "starting_structure": "a calculated one from the Alexandria database"}, "ground_state": {"method": "r²SCAN+rVV10", "program": "our DFT code", "energy_above_hull_meV_per_atom": 80, "magnetic_order": "ferromagnetic", "kind_of_order_is_decided_in_this_method": false}, "notes_on_the_results": {"notes": ["The basins leave out 3% of the cell, where the density is under 0.001 electrons per bohr³.", "The remaining notes are on the crystal's structure and ground state.", "The magnetic order is undecided, since the lowest states are too close to rank with confidence.", "Spin–orbit coupling takes the ground state's density of states at the Fermi level from 0.29 to 0.36 per eV per atom."]}, "run_times": {"this_property": ["Our DFT code, r²SCAN+rVV10 single point with Bader charges (11 atoms, 288 k-points, spin-polarised): 6.0 min on 16 vCPUs (Intel Xeon)."]}}